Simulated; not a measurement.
{"formula": "FeNi14As", "space_group": "P4/mmm", "property": "Bader charges", "method": {"name": "r²SCAN, with Bader's analysis of the density", "program": "our DFT code", "known_error": "In our tests on over 100 crystals, our DFT code's and VASP's mean charges of an element differed by 0.01 e in the median, and by about 0.3 e at most, in perchlorates, where our DFT code's match a calculation with all the electrons."}, "notes": ["Sites are numbered by element in the order of the structure's list, and are given only where an element's atoms differ by 0.05 e or more.", "A Bader charge is not an oxidation state: in a salt it's usually smaller, and in an alloy it also counts how the atoms share the space.", "Our own script averages the atoms' charges, and gives any maximum of the density on a bond between two like atoms of a non-metal or metalloid to those atoms.", "Electrons between the atoms, as in an electride, count as an atom's unless the density has a maximum there.", "The remaining notes are on the crystal's structure and ground state.", "r²SCAN puts the magnetic metals Cr, Fe and Co too low in energy beside many of their compounds, so one that has been made can seem unstable, most of all where that element is among its competing phases.", "r²SCAN can give a metal moments that are too large, or that the real one lacks, and can choose the wrong order."], "values": {"mean_charges_e": {"Fe": 0.51, "Ni": -0.02, "As": -0.18}, "charges_of_unlike_sites_e": {"Ni1": 0.03, "Ni2": -0.01, "Ni3": -0.01, "Ni4": -0.05, "Ni5": -0.03}, "mean_basin_volumes_Å3": {"Fe": 10.1, "Ni": 10.6, "As": 13.7}}, "structure": {"cell": {"a": 4.972, "c": 6.973}, "sites": [["Fe", "1a", 0, 0, 0], ["Ni", "1b", 0, 0, 0.5], ["Ni", "1d", 0.5, 0.5, 0.5], ["Ni", "2e", 0, 0.5, 0.5], ["Ni", "2f", 0, 0.5, 0], ["Ni", "8r", 0.2489, 0.2489, 0.2527], ["As", "1c", 0.5, 0.5, 0]], "relaxed_in": "r²SCAN", "starting_structure": "a calculated one from the Alexandria database"}, "ground_state": {"method": "r²SCAN", "program": "our DFT code", "energy_above_hull_meV_per_atom": 42, "magnetic_order": "ferromagnetic"}, "run_times": {"this_property": ["Our DFT code, r²SCAN single point with Bader charges (16 atoms, 1,210 k-points, spin-polarised): 4.7 min on 16 vCPUs (Intel Xeon)."]}}